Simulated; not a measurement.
{"formula": "Ba2(Se2O5)(SeO3)", "space_group": "P-1", "property": "band gap under pressure", "method": {"name": "r²SCAN, from cells of slightly less and more volume with the shape and atoms relaxed, at 0 K", "program": "dft", "known_error": "In our tests of r²SCAN on nine mostly stiff crystals without moments, the gap's dE/d ln V was on average 1.0 eV from the measured one and its dE/dP 7 meV per GPa, though a soft crystal's error per GPa can be many times that."}, "notes": ["The remaining notes are on the crystal's structure and ground state.", "The gap in r²SCAN is typically 20 to 30% too narrow, by our tests."], "caution": "The crystal's structure or ground state is in some doubt; see the notes after the results.", "values": {"gap_slope_with_pressure_meV_per_GPa": -65.6, "gap_slope_with_log_volume_eV": 1.55, "least_direct_gap_slope_with_log_volume_eV": 1.17, "hydrostatic_bulk_modulus_GPa": 23.7}, "structure": {"cell": {"a": 5.929, "b": 9.004, "c": 9.811, "alpha": 94.48, "beta": 95.78, "gamma": 105.14}, "sites": [["Ba", "2i", 0.1732, 0.3079, 0.0262], ["Ba", "2i", 0.2625, 0.543, 0.6465], ["Se", "2i", 0.1415, 0.1563, 0.3981], ["Se", "2i", 0.3395, 0.945, 0.836], ["Se", "2i", 0.3536, 0.6794, 0.2446], ["O", "2i", -0.1061, 0.0204, 0.2919], ["O", "2i", 0.0192, 0.2875, 0.4653], ["O", "2i", 0.0724, 0.5791, 0.1798], ["O", "2i", 0.2368, 0.7575, 0.855], ["O", "2i", 0.2681, 0.0347, 0.9728], ["O", "2i", 0.3027, 0.2431, 0.2818], ["O", "2i", 0.4001, 0.6173, 0.4001], ["O", "2i", 0.509, 0.5823, 0.1491]], "relaxed_in": "r²SCAN", "starting_structure": "a guess, made by putting other elements into another crystal's structure, and relaxing or resizing it with learned potentials"}, "ground_state": {"method": "r²SCAN", "program": "dft", "energy_above_hull_meV_per_atom": 31, "band_gap_eV": 3.79, "magnetic_order": "none"}, "notes_on_the_results": {"notes": ["With 2% less and more volume (steps of 0.02 in ln V), and the shape and atoms relaxed, the pressure changes by +0.50 and −0.44 GPa, which is a bulk modulus of 23.7 GPa. Each 1% of volume changes a by 0.27%, b by 0.64% and c by 0.07%, and the angles too.", "The r²SCAN gap changes by −31 meV when squeezed and by +31 meV when stretched, so dE/d ln V is 1.55 eV and dE/dP is −65.6 meV per GPa.", "The least direct gap changes by −25 meV when squeezed and by +21 meV when stretched, so its dE/d ln V is 1.17 eV and its dE/dP is −49.3 meV per GPa.", "The remaining notes are on the crystal's structure and ground state.", "The crystal's relaxation moved far from the starting structure."]}, "run_times": {"this_property": ["r²SCAN relaxation in a fixed cell, 11 runs (26 atoms, 84 k-points): from 44 s (5 steps) to 90 s (8 steps) on 16 vCPUs (AMD EPYC), summing to 12 min.", "r²SCAN single point with band energies, 3 runs (26 atoms, 24 k-points): from 21 s (bands at 50 k-points) to 23 s (bands at 81 k-points) on 16 vCPUs (AMD EPYC), summing to 65 s.", "Together these used 3.5 vCPU-hours."]}}